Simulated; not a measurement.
{"formula": "Hf6CrAs2", "space_group": "P-62m", "property": "magnetic ground state among collinear orders", "method": {"name": "r²SCAN", "program": "dft", "known_error": "On metals of V to Ni other than oxides and halides in our tests, it told rightly whether a magnet has a net moment or is an antiferromagnet in 82 of 96, made strong magnets' net moments 14% too large on average, and gave moments to 13 of 22 that have no magnetic order. Its competing phases and elements may have used any of our builds. Put on one zero, their energies agreed within 0.13 meV per atom in nine of ten, but about one magnetic run in fifty ended in another state."}, "notes": ["The moments are spins alone, and a site's is that within a sphere whose radius is about 0.4 of its atom's shortest bond.", "A label such as Hf1 counts that element's sites, in the structure's order.", "The values with spin–orbit coupling rest on a further run, with no atom moved and the spins started along c. All the others leave it out.", "r²SCAN puts the magnetic metals Cr, Fe and Co too low in energy beside many of their compounds, so one that has been made can seem unstable, most of all where that element is among its competing phases.", "Plain r²SCAN's moments in the antiferromagnetic metals that we tested were about right where the measured ones are large, but 1 to 2 μB too high where those are about 2 μB or less. Plain r²SCAN also gives moments, small or large, to many metals that have no magnetic order."], "caution": "Some of these results are doubtful; see the notes after them.", "structure": {"cell": {"a": 7.401, "c": 3.629}, "sites": [["Hf", "3f", 0.4082, 0, 0], ["Hf", "3g", 0.7496, 0, 0.5], ["Cr", "1a", 0, 0, 0], ["As", "2d", "1/3", "2/3", 0.5]], "relaxed_in": "r²SCAN", "starting_structure": "a calculated one from the Open Quantum Materials Database"}, "values": {"magnetic_order": "antiferromagnetic", "kind_of_order_is_decided_in_this_method": true, "net_moment_μB_per_formula_unit": 0.0, "site_moments_μB": {"Hf1": [0.03, -0.03, 0.0], "Cr": [2.04, -2.04]}, "with_spin_orbit": {"sizes_of_spin_moments_μB": {"Cr": 2.09}}, "without_it_on_the_same_k_points": {"sizes_of_spin_moments_μB": {"Cr": 2.1}}, "list_of_orders": [{"order": "the ground state's order (spins opposed in none of the Cr–Cr pairs at 3.65 Å and 2/3 at 7.39 Å)", "energy_meV_per_magnetic_atom": -6.4}, {"order": "spins opposed in none of the Cr–Cr pairs at 3.65 Å and 1/3 at 7.39 Å", "energy_meV_per_magnetic_atom": -1.0}, {"order": "parallel spins", "energy_meV_per_magnetic_atom": 0}, {"order": "spins opposed in half of the Cr–Cr pairs at 3.65 Å and 2/3 at 7.39 Å", "energy_meV_per_magnetic_atom": 23}, {"order": "spins opposed in all of the Cr–Cr pairs at 3.65 Å and none at 7.39 Å", "energy_meV_per_magnetic_atom": 61}]}, "ground_state": {"method": "r²SCAN", "program": "dft", "energy_above_hull_meV_per_atom": 89}, "notes_on_the_results": {"notes": ["By their coarse meshes of k-points, the list's energies can be several meV off.", "Spins are parallel out to 7.26 Å, and opposed in 2/3 of the Cr–Cr pairs at 7.40 Å and in 2/3 at 8.24 Å. The spins form alternating (100) layers, 6.4 Å apart.", "This is the lowest state found from eight collinear starts. The list's distances and energies, per Cr, are from rougher runs with fewer k-points, on the structure relaxed from parallel spins. With the two compared states relaxed and with the full k-points, this state lies 10.8 meV per Cr below parallel spins. The list leaves out further states, from +30 up."]}}